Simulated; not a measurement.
{"formula": "PbCo2(HPO3)3", "space_group": "Cm", "property": "surface energy and band edges", "of": {"face": "(0 1 0)", "terminations": ["3 O, with PbCo2H3P3O3 at 1.27 Å beneath it as cut", "3 O, with PbCo2H3P3O3 at 1.27 Å beneath it as cut"]}, "method": {"name": "r²SCAN+U (U = 2.3 eV on Co) on a slab", "program": "dft"}, "notes": ["The cut parts a slightly buckled plane of atoms, and a face that ends in the whole plane can have very different values.", "The slab's two sides end in the same planes, but their atoms may lie differently, so its energy and stress are their means, and any pair of numbers has one for each.", "In the slab, the orbitals that have a U started from the crystal's own filling. The free atoms were slightly shaken. The outer ions' other fillings weren't searched, and one may lie lower.", "The slab is bare and stoichiometric. A learned potential (PET-OMat) chose its cut and starting positions, from which r²SCAN+U relaxed it, with its middle held.", "The values leave out spin–orbit coupling.", "The remaining notes are on the crystal's structure and ground state.", "In our tests on oxides, the gap in r²SCAN with a U missed measured ones by 0.5 eV on average, and was about as often too wide as too narrow.", "r²SCAN+U can choose the wrong magnetic order, or give one to a crystal that really has none.", "With a U, an order of the d orbitals can distort a crystal far more than it really does."], "caution": "Some of these results are doubtful; see the notes after them.", "structure": {"cell": {"a": 9.234, "b": 5.329, "c": 9.027, "beta": 110.12}, "sites": [["Pb", "2a", 0, 0, 0], ["Co", "2a", 0.1275, 0, 0.3847], ["Co", "2a", 0.2406, 0, 0.7239], ["H", "2a", 0.4787, 0, 0.436], ["H", "2a", 0.5508, 0, 0.6505], ["H", "2a", 0.7778, 0, 0.3373], ["P", "2a", 0.4241, 0, 0.2713], ["P", "2a", 0.6064, 0, 0.8148], ["P", "2a", 0.8325, 0, 0.5021], ["O", "2a", 0.0087, 0, 0.5531], ["O", "2a", 0.2484, 0, 0.2227], ["O", "2a", 0.4686, 0, 0.8719], ["O", "4b", 0.205, 0.2645, 0.8712], ["O", "4b", 0.2681, 0.2604, 0.5511], ["O", "4b", 0.4892, 0.2399, 0.2245]], "relaxed_in": "r²SCAN+U (U = 2.3 eV on Co)", "starting_structure": "a measured one from the Crystallography Open Database", "slab": {"atoms": 144, "thickness_A": 10.7, "surface_cell": {"a": 9.23, "b": 17.22, "gamma": 79.9}}}, "values": {"mean_surface_energy_J_per_m2": null, "ionisation_energy_eV": null, "electron_affinity_eV": null}, "ground_state": {"method": "r²SCAN+U", "program": "dft", "energy_above_hull_meV_per_atom": 14, "magnetic_order": "antiferromagnetic"}, "notes_on_the_results": {"notes": ["The slab, or the cell that it's set against, may not have kept the crystal's state of spins and orbitals. So its figures are unreliable, and none is given as a value.", "The cut breaks 10.2 Co–O (2.04 to 2.17 Å) and 2.6 Pb–O (2.49 Å) bonds per nm², besides 5.1 Pb–O (2.88 to 2.90 Å) contacts, for the two new faces together.", "The remaining notes are on the crystal's structure and ground state.", "The crystal's structure is within 0.1 Å of space group R3m.", "The crystal's relaxation began in space group R3m with 18 atoms in the primitive cell, and didn't keep that symmetry.", "The lowest calculated mixture of competing phases rests on the fitted energy of Co, with which that metal's compounds are usually off by 0.1 eV for each of its atoms, and seldom by over 0.3. Alloys and other metal-rich compounds of Co are left out in r²SCAN+U, and one of them might lower the mixture."], "on_the_method": {"known_error": "None applies, since it gives no value."}}, "run_times": {"this_property": ["The learned potential PET-OMat, first guess at the structure, which DFT may not use (36 atoms): 18 s on 4 vCPUs (AMD EPYC).", "The learned potential PET-OMat, screening and relaxations of candidate slabs, 10 runs: from 8 s (at most 96 atoms) to 19 min (at most 200 atoms, 9 faces) on 16 vCPUs, summing to 49 min.", "r²SCAN+U single point, 25 runs (spin-polarised): from 22 s (36 atoms, 60 k-points) to 22 min (108 atoms, 55 k-points, cell with vacuum) on 16 vCPUs (AMD EPYC), summing to 2.6 h.", "r²SCAN+U single point, 2 runs (180 atoms, 33 k-points, spin-polarised, cell with vacuum): 27 min each on 32 vCPUs (AMD EPYC).", "r²SCAN+U relaxation in a fixed cell, 5 runs (spin-polarised): from 61 s (36 atoms, 28 k-points, 7 steps) to 21 min (144 atoms, 2 k-points, cell with vacuum, 27 steps) on 16 vCPUs (AMD EPYC), summing to 55 min.", "r²SCAN+U single point with band energies, 2 runs (spin-polarised): 12 s (36 atoms, 16 k-points, bands at 1 k-point) and 10 min (180 atoms, 4 k-points, bands at 14 k-points, cell with vacuum) on 16 vCPUs (AMD EPYC).", "r²SCAN+U single point with band energies (36 atoms, 12 k-points, bands at 1 k-point, spin-polarised): 21 s on 4 vCPUs (AMD EPYC).", "HSE06 single point with band energies (36 atoms, 12 k-points, bands at 1 k-point, spin-polarised): 78 s on 16 vCPUs (AMD EPYC).", "HSE06 single point, with its SCF unconverged (108 atoms, 3 k-points, spin-polarised, cell with vacuum): 20 min on 32 vCPUs (AMD EPYC).", "HSE06 single point (108 atoms, 3 k-points, spin-polarised, cell with vacuum): 3.1 h on 32 vCPUs (AMD EPYC).", "Together these used 212 vCPU-hours.", "These runs were for 8 cuts of its faces together."]}}